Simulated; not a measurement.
{"formula": "TiAl", "space_group": "P4/mmm", "property": "dilute substitutional solute", "of": {"solute": "Ga"}, "method": {"name": "r²SCAN supercell, relaxed in a fixed cell and corrected for its strain", "program": "dft", "known_error": "In pure non-magnetic metals, plain r²SCAN missed 22 measured heats of solution by 0.13 eV on average and up to 0.5, 32 changes of volume by 0.6 Å³ and up to 3.8, with transition metals' the worst, and 18 bindings with a vacancy by 0.07 eV and up to 0.2, and all three heats at saturation were 0.3 to 0.7 eV too high; no compound was checked; no magnet was checked in this functional."}, "notes": ["Those differ slightly, which adds to the error of any difference between the runs, and can by itself fail a check.", "One atom of Ga took the place of one of Al or Ti in an antiferromagnetic supercell of 48 atoms that repeats every 9.4 Å, and the atoms were relaxed in the fixed cell. Each of two unlike sites was calculated.", "No site between the atoms was calculated. Each relaxation kept its starting symmetry, so a lower form with less would have been missed. Zero-point motion and the entropy of vibrations are left out."], "caution": "The crystal's structure or ground state is in some doubt; see the notes after the results.", "structure": {"cell": {"a": 2.81, "c": 4.075}, "sites": [["Ti", "1a", 0, 0, 0], ["Al", "1d", 0.5, 0.5, 0.5]], "relaxed_in": "r²SCAN", "starting_structure": "a calculated one from the Materials Project"}, "values": {"replaces": "Al", "heat_of_solution_from_its_element_eV": -0.89, "chemical_potential_of_the_replaced_atom_for_that_heat_from_its_element_eV": -0.74, "heat_of_solution_at_saturation_eV": 0.07, "change_of_volume_Å3_per_solute_atom": -1.6}, "ground_state": {"method": "r²SCAN", "program": "dft", "energy_above_hull_meV_per_atom": 0, "magnetic_order": "antiferromagnetic", "kind_of_order_is_decided_in_this_method": false}, "notes_on_the_results": {"notes": ["Its heat of solution on Al is −0.89 eV, counted from α-Ga (space group Cmce), so dissolving it gives off heat. That is for the growth of the host that favours the solute most, with a chemical potential, counted from the element at 0 K, of −0.74 eV for Al, in equilibrium with solid Ti₃Al from the Materials Project. It would be −0.25 eV on Ti, in the growth that favours each. So those differences aren't site preferences. In a growth in which the host is poorest in Al, the Ga prefers the site of Al to that of Ti by 0.87 eV. In a growth in which the host is poorest in Ti, the Ga prefers the site of Al to that of Ti by 0.42 eV. At saturation the heat on Al is 0.07 eV, with chemical potentials, counted from the elements at 0 K, of −0.74 eV for Ga and −0.52 eV for Al, in equilibrium with solid TiAl₂ from the Materials Project and solid Ti₅Ga₃ from the Materials Project. The higher that is, the less dissolves.", "Relaxing moves the nearest atoms: 4 Al by 0.01 Å outwards on average; 8 Ti by 0.01 Å inwards on average. By the cell's stress and the host's bulk modulus, each atom of Ga would shrink the crystal by 1.6 Å³, or 10% of a mean atom's volume. The Ga has next to no moment.", "The remaining notes are on the crystal's structure and ground state.", "The magnetic order is undecided, since the lowest states are too close to rank with confidence. Only some starts reach its moments, and DFT often gives such a metal moments that the real one lacks, so this one's may not be real."]}, "run_times": {"this_property": ["Choice of a supercell: 3 s on 16 vCPUs (AMD EPYC).", "r²SCAN single point, 4 runs (spin-polarised): from 29 s (4 atoms, 2,520 k-points) to 6.3 min (48 atoms, 210 k-points) on 16 vCPUs (AMD EPYC), summing to 7.9 min.", "r²SCAN relaxation in a fixed cell, 4 runs (48 atoms, 3×3×3 k-mesh, spin-polarised): from 92 s (3 steps) to 1.8 min (4 steps) on 16 vCPUs (AMD EPYC), summing to 6.8 min.", "r²SCAN single point (48 atoms, 210 k-points, spin-polarised): 2.6 h on 16 vCPUs (AMD EPYC).", "Together these used 45 vCPU-hours.", "Its runs, timed or not, include those on the perfect crystal, but not any shared ones behind its elements' energies and its competing phases."]}}